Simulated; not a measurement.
{"material": "amorphous SiO₂/largely crystalline HfO₂ with an oxide layer of Th", "family": "dipole layers between amorphous silica and largely crystalline hafnia", "design": {"dopant": "Th", "codopant": null, "share": 50}, "added_cations_1e14_per_cm2": {"Th": 7.26}, "method": "Learned potentials made this structure. NEP89 quenched the two films, and PET-MAD relaxed them, and then, with every mass set to 25 u, melted the middle of the stack at 5000 K, held it at 3200 K for 4.5 ps, cooled it to 1400 K in 9 ps and then to 100 K, and relaxed it. r²SCAN at 500 eV (PAW, Γ point, dipole correction) then relaxed it for up to 12 steps, towards 0.12 eV/Å. Atoms tagged 0 stayed where the potentials put them, and those tagged 2 moved as one body. The undoped stacks' and crystalline oxides' values were calculated beforehand in the DFT code, with the same PAW files. A threshold shift is the vacuum step of a blank, which is the same stack with a layer of HfO₂, less this stack's.", "check_against_measurements": "This method missed its check: for six elements, differences between mean shifts were 0.32 V off, where 0.25 was allowed and predicting no change gives 0.44. That supports a large change's direction, and not its size. The other quantities are unchecked. No measured shift was compared for Th.", "limits": "There is no silicon channel, gate metal or fixed charge, and the layer was put at the interface by hand. The potentials have no explicit long-range electrostatics. PET-MAD's energies favour large dipoles more than r²SCAN's do, so it probably exaggerates differences between layers. The slab's free faces can set its gap. The melt's height is fixed by an assumed volume for each oxide, which the added thickness mostly repeats.", "note": "This is one small glass. Its step scatters from glass to glass by 0.6 to 1.2 V, depending on the layer, so only the mean of many is a prediction. A state's shares are as the DFT code divides it among the atoms, and another division would give other shares.", "zero_of_the_shifts": "The blank only adds HfO₂ to HfO₂, which should shift nothing, yet its vacuum step lies 0.26 ± 0.05 V from that of the stack with no layer, for an unknown cause. So the zero of these shifts is unsure by about that much, and those from the blank were mostly more negative than the measured ones.", "threshold_shift_of_all_cells_V": {"mean": -0.469, "standard_error": 0.066, "cells": 127, "mean_from_the_stack_with_no_layer": -0.197}, "r2SCAN": {"vacuum_step_hafnia_less_silica_eV": -1.74, "slab_gap_eV": 3.813, "highest_filled_state_shares": {"O": 0.93, "Si": 0.01, "Hf": 0.02, "Th": 0.05}, "lowest_empty_state_shares": {"O": 0.4, "Si": 0.0, "Hf": 0.6, "Th": 0.0}, "threshold_shift_V": 0.724, "largest_force_left_eV_per_angstrom": 0.036, "dopants": {"Th": {"effective_coordination_number": 5.57, "oxygen_bond_angstrom": 2.332, "share_of_its_oxygens_on_Si": 0.45, "share_of_its_oxygens_on_Hf": 0.52}}, "Si_O_Si_bridges": 41, "oxygens_on_one_Si": 14, "O_O_bonds": 0}, "structure_from_the_learned_potentials": {"cell_angstrom": [10.5, 10.5, 30.0], "elements": "O Si O O O Si Si Si Si O O Si O O O O Si O O O O O O Si O Si O O O O O Si O O O O Si O O Si O O Si O Si Si O O O Si Si Si Si O Si Si O Si O O O Si Si O O O O O O O O O O Hf O O O Hf Hf Hf O O O Hf O O O O Hf Hf Hf Hf O Hf Hf O O O O O Hf Hf O O O Hf Hf Hf O O O O O O O Hf O O O O O O O Hf O O Hf Hf Hf O O Hf O O O O Hf O O O O O O Hf O O O Th Th O O O O Th O O Th O O Th Th Th Th O O O O O", "tags": "100111011111110000011000110101110111101010111000010100011101000001110001222211122121211111112122112221212221222211121112211212122111221122112212111111111111111111111111", "positions_angstrom": [[5.218, 10.366, 12.104], [4.524, 10.298, 5.973], [1.972, 4.996, 6.519], [3.264, 0.018, 9.934], [1.344, 3.885, 10.146], [0.635, 2.634, 10.863], [3.104, 3.962, 7.09], [7.644, 7.819, 13.278], [5.331, 8.881, 11.483], [1.106, 9.025, 10.044], [9.136, 3.764, 16.973], [10.421, 7.043, 12.312], [1.016, 1.211, 10.168], [7.127, 2.509, 10.221], [4.598, 0.019, 7.611], [3.506, 0.895, 5.31], [0.924, 6.164, 6.985], [7.426, 4.479, 6.367], [9.435, 8.549, 8.683], [0.789, 2.606, 12.463], [6.766, 8.297, 12.0], [1.912, 10.171, 6.915], [0.801, 6.593, 8.554], [9.848, 1.529, 6.318], [10.287, 5.598, 12.971], [6.934, 4.823, 12.605], [3.828, 8.836, 5.749], [9.563, 2.76, 10.501], [4.62, 3.964, 6.422], [3.323, 5.985, 13.598], [2.962, 5.804, 10.939], [0.162, 7.806, 9.478], [3.237, 8.404, 8.268], [9.951, 10.394, 18.144], [8.354, 1.283, 12.293], [1.488, 7.495, 12.456], [1.802, 10.383, 10.673], [7.57, 10.186, 7.567], [8.068, 3.778, 13.223], [2.565, 8.672, 6.794], [8.984, 0.657, 20.641], [9.697, 3.078, 6.724], [8.104, 2.172, 13.642], [4.092, 7.932, 11.931], [2.967, 6.798, 12.241], [2.15, 1.126, 6.193], [9.974, 0.565, 7.631], [9.91, 5.659, 6.601], [6.497, 2.114, 6.954], [2.881, 4.408, 10.116], [7.138, 0.727, 6.383], [8.443, 1.639, 10.711], [8.919, 4.444, 7.072], [8.658, 4.427, 8.691], [4.135, 9.626, 8.896], [7.329, 4.079, 9.62], [5.324, 9.012, 9.835], [3.084, 9.146, 15.865], [6.092, 4.233, 8.569], [4.408, 9.276, 14.996], [2.488, 2.455, 7.089], [8.942, 10.105, 8.449], [6.124, 3.7, 7.025], [1.508, 7.546, 6.311], [8.492, 1.073, 5.538], [7.167, 4.97, 10.981], [8.627, 0.265, 9.904], [10.043, 7.03, 10.74], [3.309, 4.565, 8.555], [6.03, 0.002, 5.437], [0.724, 1.404, 5.461], [3.786, 3.256, 10.805], [3.589, 2.639, 22.872], [5.339, 3.756, 23.153], [0.092, 5.166, 22.671], [5.332, 5.127, 24.622], [2.407, 7.754, 16.454], [7.212, 1.784, 20.754], [7.184, 6.427, 20.474], [7.092, 1.173, 24.262], [7.09, 10.416, 22.681], [1.512, 3.956, 15.031], [1.838, 10.377, 24.634], [5.151, 9.306, 19.194], [7.087, 7.89, 22.864], [5.284, 5.719, 20.45], [3.84, 7.607, 18.988], [2.072, 5.906, 20.079], [2.809, 1.387, 17.902], [3.431, 1.878, 20.808], [0.299, 7.06, 20.582], [2.386, 6.596, 18.12], [3.578, 5.167, 22.671], [8.793, 4.066, 18.966], [8.843, 3.755, 23.156], [8.836, 5.129, 24.623], [1.777, 3.056, 21.213], [6.754, 0.109, 19.641], [8.845, 10.377, 24.633], [5.34, 10.378, 24.636], [5.337, 9.008, 23.163], [3.648, 6.936, 20.959], [3.586, 10.415, 22.679], [5.524, 4.146, 13.002], [0.092, 2.64, 22.874], [3.583, 6.418, 24.257], [1.84, 3.757, 23.16], [0.164, 1.821, 20.646], [0.091, 10.417, 22.675], [0.086, 7.891, 22.867], [5.343, 2.32, 24.682], [1.832, 7.57, 24.686], [0.537, 7.414, 18.597], [1.288, 1.681, 16.652], [4.993, 8.563, 21.105], [3.591, 1.17, 24.262], [3.388, 10.076, 17.208], [7.139, 2.902, 19.061], [8.533, 8.397, 17.624], [1.842, 2.319, 24.69], [5.337, 7.567, 24.684], [9.916, 0.046, 15.489], [5.663, 5.168, 16.313], [7.084, 6.42, 24.252], [7.209, 5.508, 18.611], [7.082, 5.166, 22.667], [8.487, 9.559, 19.348], [8.838, 9.008, 23.159], [0.092, 1.168, 24.263], [5.893, 8.986, 17.305], [1.784, 9.712, 15.099], [9.603, 1.535, 16.921], [7.094, 2.641, 22.869], [8.833, 7.57, 24.683], [9.17, 5.729, 20.198], [8.794, 3.217, 21.033], [1.835, 9.008, 23.16], [3.585, 7.89, 22.872], [4.17, 0.496, 19.509], [6.644, 1.682, 14.126], [1.836, 5.128, 24.633], [8.841, 2.32, 24.689], [1.738, 0.962, 19.781], [0.085, 6.422, 24.256], [3.192, 5.015, 17.284], [7.287, 6.193, 13.414], [4.477, 2.203, 16.861], [7.075, 7.075, 16.609], [3.714, 4.368, 14.981], [5.342, 2.648, 21.108], [9.363, 2.27, 14.678], [1.954, 0.039, 12.266], [6.905, 8.048, 19.51], [9.939, 4.645, 14.882], [7.643, 1.045, 16.869], [1.887, 8.218, 21.154], [5.896, 0.296, 15.88], [7.235, 8.467, 14.715], [3.414, 2.98, 19.142], [10.416, 8.702, 16.452], [1.287, 1.249, 14.143], [5.205, 4.067, 18.297], [4.825, 1.983, 12.198], [9.168, 8.376, 20.858], [10.167, 2.56, 18.884], [9.267, 7.996, 13.033], [3.515, 2.196, 13.968], [9.28, 6.636, 15.846]]}, "structure_after_r2SCAN": {"cell_angstrom": [10.5, 10.5, 30.0], "elements": "O Si O O O Si Si Si Si O O Si O O O O Si O O O O O O Si O Si O O O O O Si O O O O Si O O Si O O Si O Si Si O O O Si Si Si Si O Si Si O Si O O O Si Si O O O O O O O O O O Hf O O O Hf Hf Hf O O O Hf O O O O Hf Hf Hf Hf O Hf Hf O O O O O Hf Hf O O O Hf Hf Hf O O O O O O O Hf O O O O O O O Hf O O Hf Hf Hf O O Hf O O O O Hf O O O O O O Hf O O O Th Th O O O O Th O O Th O O Th Th Th Th O O O O O", "tags": "100111011111110000011000110101110111101010111000010100011101000001110001222211122121211111112122112221212221222211121112211212122111221122112212111111111111111111111111", "positions_angstrom": [[5.28, 10.157, 12.225], [4.524, 10.298, 5.973], [1.972, 4.996, 6.519], [3.28, 0.058, 9.899], [1.344, 3.808, 10.162], [0.619, 2.575, 10.894], [3.104, 3.962, 7.09], [7.736, 7.657, 13.182], [5.389, 8.743, 11.465], [1.135, 8.994, 9.939], [9.369, 3.357, 16.751], [10.49, 6.853, 12.216], [0.98, 1.168, 10.148], [7.113, 2.48, 10.151], [4.598, 0.019, 7.611], [3.506, 0.895, 5.31], [0.924, 6.164, 6.985], [7.426, 4.479, 6.367], [9.435, 8.549, 8.683], [0.757, 2.476, 12.489], [6.852, 8.13, 11.904], [1.912, 10.171, 6.915], [0.801, 6.593, 8.554], [9.848, 1.529, 6.318], [10.352, 5.367, 12.749], [6.99, 4.689, 12.564], [3.828, 8.836, 5.749], [9.541, 2.733, 10.535], [4.62, 3.964, 6.422], [3.412, 5.877, 13.557], [3.026, 5.656, 10.928], [0.152, 7.794, 9.447], [3.237, 8.404, 8.268], [10.164, 9.894, 17.832], [8.191, 1.162, 12.2], [1.541, 7.332, 12.38], [1.795, 10.339, 10.568], [7.57, 10.186, 7.567], [8.082, 3.605, 13.182], [2.565, 8.672, 6.794], [9.239, 0.082, 20.356], [9.697, 3.078, 6.724], [8.049, 1.99, 13.599], [4.148, 7.778, 11.818], [3.036, 6.66, 12.203], [2.15, 1.126, 6.193], [9.974, 0.565, 7.631], [9.91, 5.659, 6.601], [6.497, 2.114, 6.954], [2.894, 4.287, 10.098], [7.138, 0.727, 6.383], [8.419, 1.614, 10.67], [8.919, 4.444, 7.072], [8.658, 4.427, 8.691], [4.135, 9.626, 8.896], [7.338, 4.068, 9.596], [5.344, 9.039, 9.83], [3.249, 8.607, 15.507], [6.092, 4.233, 8.569], [4.602, 8.589, 14.684], [2.488, 2.455, 7.089], [8.942, 10.105, 8.449], [6.124, 3.7, 7.025], [1.508, 7.546, 6.311], [8.492, 1.073, 5.538], [7.245, 4.933, 10.966], [8.622, 0.239, 9.893], [10.03, 7.004, 10.685], [3.309, 4.565, 8.555], [6.03, 0.002, 5.437], [0.724, 1.404, 5.461], [3.785, 3.085, 10.703], [3.845, 1.894, 22.577], [5.595, 3.011, 22.859], [0.349, 4.421, 22.377], [5.589, 4.382, 24.328], [2.547, 7.264, 16.183], [7.47, 1.204, 20.433], [7.384, 5.878, 20.215], [7.348, 0.428, 23.968], [7.346, 9.671, 22.386], [1.716, 3.686, 14.906], [2.094, 9.632, 24.34], [5.407, 8.708, 18.948], [7.343, 7.145, 22.569], [5.51, 5.114, 20.152], [4.038, 7.064, 18.71], [2.264, 5.332, 19.764], [3.036, 0.877, 17.578], [3.683, 1.276, 20.474], [0.515, 6.508, 20.263], [2.57, 6.091, 17.831], [3.834, 4.422, 22.377], [9.022, 3.556, 18.714], [9.099, 3.01, 22.861], [9.092, 4.384, 24.328], [2.023, 2.425, 20.91], [6.997, -0.478, 19.376], [9.101, 9.632, 24.338], [5.596, 9.632, 24.341], [5.593, 8.262, 22.868], [3.872, 6.285, 20.637], [3.842, 9.67, 22.384], [5.571, 3.991, 12.851], [0.348, 1.895, 22.579], [3.839, 5.673, 23.962], [2.096, 3.012, 22.865], [0.41, 1.236, 20.293], [0.347, 9.672, 22.38], [0.342, 7.146, 22.572], [5.599, 1.575, 24.388], [2.088, 6.825, 24.392], [0.716, 6.906, 18.311], [1.508, 1.256, 16.395], [5.296, 7.858, 20.828], [3.847, 0.425, 23.968], [3.595, 9.625, 16.767], [7.41, 2.33, 18.773], [8.742, 7.927, 17.313], [2.098, 1.574, 24.395], [5.594, 6.822, 24.39], [10.164, -0.295, 15.188], [5.881, 4.708, 16.063], [7.341, 5.675, 23.957], [7.434, 4.953, 18.348], [7.338, 4.421, 22.373], [8.739, 9.005, 19.059], [9.094, 8.263, 22.864], [0.348, 0.423, 23.968], [6.046, 8.434, 17.059], [1.963, 9.224, 14.762], [9.706, 1.073, 16.66], [7.35, 1.896, 22.574], [9.089, 6.824, 24.389], [9.379, 5.197, 19.973], [9.057, 2.623, 20.755], [2.092, 8.263, 22.865], [3.841, 7.145, 22.578], [4.405, -0.115, 19.19], [6.602, 1.54, 14.109], [2.092, 4.383, 24.339], [9.097, 1.575, 24.395], [1.982, 0.391, 19.418], [0.342, 5.676, 23.962], [3.456, 4.534, 17.074], [7.309, 6.052, 13.4], [4.715, 1.698, 16.601], [7.279, 6.569, 16.391], [3.883, 4.095, 14.746], [5.598, 2.042, 20.814], [9.351, 1.945, 14.55], [1.972, -0.163, 12.148], [7.174, 7.465, 19.182], [10.155, 4.244, 14.618], [7.82, 0.479, 16.606], [2.141, 7.615, 20.863], [6.028, -0.275, 15.565], [7.402, 8.338, 14.611], [3.673, 2.424, 18.872], [10.577, 8.274, 16.101], [1.467, 0.904, 14.026], [5.456, 3.478, 17.98], [4.96, 1.794, 11.982], [9.4, 7.825, 20.601], [10.377, 2.028, 18.584], [9.366, 7.792, 13.005], [3.635, 1.952, 13.715], [9.46, 6.208, 15.562]]}, "run_times": ["melt and quench of 2 cells with the learned potential PET-MAD, 64 runs (168 atoms): 2,776 to 5,001 s each on 4 vCPUs (AMD EPYC, Intel Xeon).", "r²SCAN relaxation, 127 runs (168 atoms): 162 to 802 s each on 16 vCPUs (AMD EPYC, Intel Xeon).", "HSE06 single point, 4 runs (168 atoms): 509 to 933 s each on 16 vCPUs (AMD EPYC, Intel Xeon)."]}